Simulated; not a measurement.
{"formula": "CaS", "space_group": "Fm-3m", "property": "the electronic and static permittivities, Born charges and optical vibrations at Γ", "method": {"name": "the dielectric response, starting from the crystal as relaxed in HSE06", "program": "our DFT code", "run_in": "HSE06", "as_run": ["Our DFT code calculated the response to a field and the vibrations at Γ by perturbation theory in HSE06, for the relaxed crystal."], "by_quantity": ["birefringence: HSE06, of the electrons alone, at long wavelengths; in size", "refractive index: HSE06, of the electrons alone, at long wavelengths"], "in_general": "Perturbation theory gives the electronic permittivity and, except in most magnets, the Born charges. Where it can't take the ground state's functional, another stands in. Harmonic vibrations give the ions' part. Against measurements, r²SCAN's electronic permittivity was typically 5% off (HSE06's 2%), at worst 31% high or 66% low, and the top frequency 3%. Across 120 crystals, r²SCAN's static permittivity was typically 4% off below 20, and 21% above. Our DFT code gives the electrons' response and force constants. A repeat uses VASP. Our own scripts take slopes where runs give only forces or Berry phases, impose symmetry and sum rules, find the modes, and apply Gonze and Lee's formulas."}, "notes": ["Our DFT code calculated the response to a field and the vibrations at Γ by perturbation theory in HSE06, for the relaxed crystal."], "structure": {"cell": {"a": 5.701}, "sites": [["Ca", "4a", 0, 0, 0], ["S", "4b", 0.5, 0.5, 0.5]], "relaxed_in": "HSE06", "starting_structure": "a measured one from the Crystallography Open Database"}, "values": {"electronic_permittivity": 4.44, "static_permittivity": 10.7, "refractive_index": 2.107, "birefringence": 0, "lowest_optical_vibration_at_Γ_in_cm⁻¹": 225, "highest_vibration_at_Γ_without_the_longitudinal_shift_in_cm⁻¹": 225, "highest_vibration_at_Γ_with_the_longitudinal_shift_in_cm⁻¹": 349}, "notes_on_the_results": {"notes": ["Electronic permittivity ε∞, with the ions held: 4.44. Well below the gap and above the vibrations, the mean gives a refractive index of 2.107.", "Born charges in e, as means over directions: Ca +2.31, S −2.31.", "Static permittivity, with the ions free and the cell held: 10.7. The ions' part comes from the vibration at 225 cm⁻¹, whose kinetic energy is 56% S and 44% Ca.", "Optical vibrations at Γ, without the longitudinal shift, in cm⁻¹: 225* (×3). Those marked * are infrared-active. With the field that a long polar wave brings, the highest frequency in any direction is 349 cm⁻¹."]}, "run_times": {"this_calculation": ["Our DFT code, HSE06 DFPT Γ-point phonons with their ground state (2 atoms, 6×6×6 k-mesh): 36 s on 16 vCPUs (Intel Xeon).", "Our DFT code, HSE06 single point (2 atoms, 4×4×4 k-mesh): 2 s on 16 vCPUs (AMD EPYC).", "Our DFT code, HSE06 DFPT permittivity and Born charges with their ground state (2 atoms, 4×4×4 k-mesh, 4×4×4 k-mesh for the field's response in a reduced basis, 3×3×3 k-mesh for the exact exchange in that response): 18 s on 16 vCPUs (Intel Xeon).", "Together these used 15 vCPU-minutes."]}}